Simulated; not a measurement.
{"formula": "Ag2MgAlTe4", "space_group": "I-4", "property": "Bader charges", "method": {"name": "r²SCAN+rVV10, with Bader's analysis of the density", "program": "our DFT code", "known_error": "In our tests on over 100 crystals, our DFT code's and VASP's mean charges of an element differed by 0.01 e in the median, and by about 0.3 e at most, in perchlorates, where our DFT code's match a calculation with all the electrons."}, "notes": ["A Bader charge is not an oxidation state: in a salt it's usually smaller, and in an alloy it also counts how the atoms share the space.", "Our own script averages the atoms' charges, and gives any maximum of the density on a bond between two like atoms of a non-metal or metalloid to those atoms.", "Electrons between the atoms, as in an electride, count as an atom's unless the density has a maximum there.", "The values leave out spin–orbit coupling."], "structure": {"cell": {"a": 6.362, "c": 12.329}, "sites": [["Ag", "2a", 0, 0, 0], ["Ag", "2c", 0, 0.5, 0.25], ["Mg", "2b", 0, 0, 0.5], ["Al", "2d", 0, 0.5, 0.75], ["Te", "8g", 0.2382, 0.2577, 0.8703]], "relaxed_in": "r²SCAN+rVV10", "starting_structure": "a calculated one from the Alexandria database"}, "values": {"mean_charges_e": {"Ag": 0.16, "Mg": 1.59, "Al": 1.99, "Te": -0.97}, "mean_basin_volumes_Å3": {"Ag": 24.9, "Mg": 7.7, "Al": 8.6, "Te": 45.9}}, "ground_state": {"method": "r²SCAN+rVV10", "program": "our DFT code", "energy_above_hull_meV_per_atom": 80, "magnetic_order": "none"}, "run_times": {"this_property": ["Our DFT code, r²SCAN+rVV10 single point with Bader charges (8 atoms, 432 k-points): 21 s on 16 vCPUs (AMD EPYC)."]}}